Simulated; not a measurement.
{"property": "binding energies and charge levels of a defect pair", "host": "bulk 2H-MoS₂", "formula": "MoS2", "space_group": "P6_3/mmc", "defect": "O on a site of S next to Ta on a site of Mo", "symbol": "O_S–Ta_Mo", "method": "The defects' values and the gaps are calculated by DFT, and not measured. The main ones are the hybrid HSE06's, with r²SCAN's beside them where those were obtained. The program is the DFT code, a plane-wave PAW code, at 420 eV, with one mean-value k-point in each supercell. In every functional the cell is held at the measured lattice, and the host's sites and the distances between them are r²SCAN's. At each charge r²SCAN relaxed many starts in the small cell (sites, bonds made or broken, spins and random moves), and the best of those in the main cell. HSE06 then relaxed the best few at the charges that might be stable, with further starts where a carrier might settle on one atom. Charged cells have Kumagai and Oba's correction (Phys. Rev. B 89, 195205), by our own code, with the static permittivity. Band edges are the perfect crystal's in the same functional, a hybrid's from a coarse mesh plus r²SCAN's change to a fine one, and they aren't shifted to the measured gap. As a check of the size, r²SCAN's lowest structures were relaxed again in the large cell. There is no spin–orbit coupling, dispersion term or vibrational energy. Each run's spin is collinear and fixed. Open shells with no net spin were tried only on dangling bonds in a covalent crystal, or where some moments had turned over by themselves. Holes on separate anions were mostly tried only with parallel spins, so their net spin is undecided.", "known_error": "Against 60 measured levels of pairs, most of them in Si and none a deep one in an oxide, this method's HSE06 missed by 0.09 eV on average and by at most 0.42, so close levels or spins may be in the wrong order, and 14 of the 60 came out metastable or at or beyond a band's edge. Against 18 measured binding energies HSE06 missed by 0.21 eV on average and by at most 0.74, nearly always binding too strongly. Other functionals' values weren't checked against measurements. Levels in wide-gap oxides and nitrides are probably less sure, since they move with the share of exact exchange. The large cell moved about 95% of r²SCAN's levels and bindings by 0.09 eV or less, though it tends to move a layered host's further. Searching 61 defects again, with three times the random moves, found a lower state in HSE06 for 5 of them, by 0.2 to 0.5 eV, and at 7 of 183 stable charges.", "definitions": "The two parts are nearest neighbours of their kinds of site, and an interstitial lies beside its partner or on an atom beside it. A binding energy is the separate parts' energy less the pair's, so it's positive where they attract. At a fixed charge the parts share it in the cheapest way that their counted states allow, which may leave a hole (h⁺) or an electron (e⁻) to the crystal. At a given Fermi level each has its own stable charge, and electrons come and go at that level. A neutral defect is the lowest of its neutral state and its charged ones with their carriers given to the crystal, at the band's edge or self-trapped. Each charge has the lowest sites, shape and spin that were found for it, so a level may join states on unlike sites. Levels are thermodynamic. Stable charges, structures and unlabelled values are HSE06's. A level at or just beyond an edge is of a localised state, and may lie inside the real gap, above all where HSE06's is too narrow. Another functional's values are for the same charges, from its own valence band, and may lie outside its own gap. They're left out where no such state was obtained in it, or its lowest isn't counted. A state isn't counted if a carrier has over 30% of its weight spread on the far half of the atoms, so shallow, hydrogen-like levels are missing, and such a donor or acceptor shows as charged across the gap. Nor is one in which the host breaks down at an extreme charge, by joining its anions with more holes than the parts bring or by further atoms leaving their sites, though most that have a milder charge's shape do count, as do most pairs with v_O at +2. Such states weren't searched in full. A state's energy is its cell's less the perfect cell's, with its electrons exchanged at the valence band's top and no reservoir for its atoms. Its nearest atoms are in Å from its middle. An atom's moment is the spin in its share of the cell, which can be a neighbour's dangling bond's. A small v is a vacancy.", "notes_with_values_in_HSE06_unless_they_name_another_method": ["Some of these results are doubtful; see the notes after them."], "band_gap_eV": {"HSE06": 1.44, "r2SCAN": 1.0}, "binding_energies": {"at_fixed_charge": [{"reaction": "O_S(0) + Ta_Mo(-1) → O_S–Ta_Mo(-1)", "binding_eV": {"HSE06": 0.29, "r2SCAN": 0.27, "r2SCAN_in_the_large_cell": 0.26}}], "by_fermi_level_in_HSE06": [{"fermi_level": "the valence band's top", "reaction": "O_S(0) + Ta_Mo(-1) → O_S–Ta_Mo(-1)", "binding_eV": {"HSE06": 0.29}}, {"fermi_level": "mid-gap", "reaction": "O_S(0) + Ta_Mo(-1) → O_S–Ta_Mo(-1)", "binding_eV": {"HSE06": 0.29}}, {"fermi_level": "the conduction band's bottom", "reaction": "O_S(0) + Ta_Mo(-1) → O_S–Ta_Mo(-1)", "binding_eV": {"HSE06": 0.29}}], "between_neutral_defects_in_HSE06": {"binding_eV": {"HSE06": 0.29}, "with_their_carriers_in_the_crystal": ["O_S–Ta_Mo(-1)", "Ta_Mo(-1)"]}, "further_apart_in_r2SCAN": {"charge": -1, "about": "Some pairings beyond nearest neighbours, on the nearest pair's kinds of site, each relaxed once at its spin, with no search. A negative energy means that it's bound more strongly.", "pairings": [{"sites_apart_Å": 3.98, "energy_above_the_nearest_pair_eV": {"r2SCAN": 0.24}}, {"sites_apart_Å": 4.61, "energy_above_the_nearest_pair_eV": {"r2SCAN": 0.29}}, {"sites_apart_Å": 5.08, "energy_above_the_nearest_pair_eV": {"r2SCAN": 0.24}}, {"sites_apart_Å": 5.08, "energy_above_the_nearest_pair_eV": {"r2SCAN": 0.25}}]}}, "stable_charges_in_HSE06": [-1], "charge_transition_levels": [], "parts_alone": {"O_S": {"stable_charges_in_HSE06": [0], "charge_transition_levels": []}, "Ta_Mo": {"stable_charges_in_HSE06": [-1], "charge_transition_levels": []}}, "states": [{"method": "HSE06", "charge": -1, "stable_for_fermi_levels_eV": [0.0, 1.44], "net_spin_μB": 0, "structure": "One Ta lies on a 6-fold site of Mo, with 1 O at 2.05 Å, 5 S at 2.43 to 2.44 Å and 2 Mo at 3.05 Å. One O lies 0.52 Å from a 3-fold site of S, with 1 Ta at 2.05 Å and 2 Mo at 2.07 Å. Those two atoms are 2.05 Å apart.", "energy_eV": {"HSE06": -4638.843}, "of_which_Kumagai_Oba_correction_eV": 0.19, "nearest_atoms": ["Ta 0.00 -0.88 0.52", "O 0.00 0.88 -0.52", "Mo 1.53 1.76 0.55", "Mo -1.53 1.76 0.55", "S 1.60 -1.89 2.05", "S -1.60 -1.89 2.06", "S -1.59 -1.86 -1.05", "S 1.59 -1.86 -1.05", "S 0.00 0.90 2.19", "S 1.56 3.56 -1.03", "S -1.56 3.56 -1.03", "S 3.11 0.87 -1.02", "S -3.12 0.87 -1.02", "Mo 3.18 -0.95 0.51", "Mo -3.18 -0.95 0.51", "Mo 1.58 -3.72 0.49", "Mo -1.58 -3.72 0.49"]}], "search": {"charges_tried": [-3, -2, -1, 0, 1], "r2SCAN_relaxations_in_the_small_cell": 216, "r2SCAN_relaxations_in_the_main_cell": 5, "HSE06_relaxations": 2}, "host_crystal": {"lattice": "measured (Physical Review B 65, 0921051, 2002), with the atoms relaxed in r²SCAN", "primitive_cell_Å": ["3.1690 0.0000 0.0000", "-1.5845 2.7444 0.0000", "0.0000 0.0000 12.3240"], "atoms_Å": ["Mo 0.0000 1.8296 3.0810", "Mo 1.5845 0.9148 9.2430", "S 0.0000 1.8296 7.6898", "S 1.5845 0.9148 4.6342", "S 1.5845 0.9148 1.5278", "S 0.0000 1.8296 10.7962"], "static_permittivity_in_r2SCAN_xx_yy_zz": [14.9, 14.9, 6.0], "supercells": {"small": {"atoms": 72, "nearest_image_Å": 11}, "main": {"atoms": 120, "nearest_image_Å": 12.7, "matrix": [[4, 0, 0], [0, -1, -1], [3, 5, 0]], "k_point": [0.23, 0.27, 0.25]}, "large": {"atoms": 240, "nearest_image_Å": 17.6}}}, "notes_on_the_results": {"notes_with_values_in_HSE06_unless_they_name_another_method": ["O_S–Ta_Mo(0) has a state whose carrier is too diffuse for this cell (33% of it is on the far half of the atoms), which isn't counted. As the cell gives it, it would be stable by up to 0.12 eV, so a level near that band may be missing.", "Ta_Mo(0) has a state whose carrier is too diffuse for this cell (32% of it is on the far half of the atoms), which isn't counted. As the cell gives it, it would be stable by up to 0.09 eV, so a level near that band may be missing."]}, "run_times": ["search of many r²SCAN relaxations, four at a time, in the small cell, 8 runs (72 atoms): 702 to 1,845 s each on 16 vCPUs (AMD EPYC).", "r²SCAN relaxation, in the main cell, 12 runs: 60 to 191 s each on 8 vCPUs (AMD EPYC).", "HSE06 band edges, in the primitive cell (6 atoms): 14 s on 32 vCPUs (AMD EPYC).", "r²SCAN band edges, in the primitive cell, 2 runs (6 atoms): 10 s each on 32 vCPUs (AMD EPYC).", "HSE06 relaxation, in the main cell, 3 runs: 6 to 11 s each on one H100.", "r²SCAN relaxation, in the large cell: 50 s on 32 vCPUs (AMD EPYC).", "r²SCAN relaxation, in the large cell, 2 runs: 6 to 8 s each on one H100."]}